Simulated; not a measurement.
{"formula": "HfTaMoO6", "space_group": "P-31c", "property": "relaxed structure and formation energy", "method": {"name": "r²SCAN+U (U = 2.7 eV on Mo)", "program": "dft", "known_error": "On oxides and halides with a U in our tests, it missed measured formation enthalpies by 0.03 eV per atom and volumes by 1% on average. Its competing phases and elements may have used any of our builds. Put on one zero, their energies agreed within 0.13 meV per atom in nine of ten, but about one magnetic run in fifty ended in another state."}, "notes": ["A learned potential took the relaxation's first steps, and DFT finished it. No distortion of lower symmetry was looked for, except any that an order of spins or orbitals brings, so the crystal may be unstable against one.", "The values with spin–orbit coupling rest on a further run, with no atom moved and the spins started along c. All the others leave it out.", "The hull is built from a list of measured and predicted phases of these elements, in the same method. Most of those were relaxed by a learned potential and then loosely by DFT, which in a few left the potential's cell as it was.", "The energies of the metals with a U, and of O₂, F₂ and Cl₂, each have a shift that is fitted to measured formation enthalpies.", "Through its 6 O, Hf shares edges with 3 Ta, and corners with 6 Mo. Through its 6 O, Ta shares edges with 3 Hf, and corners with 6 Mo. Through its 6 O, Mo shares corners with 6 Hf and 6 Ta.", "The formation energy is relative to hcp Hf, bcc Ta, Mo's fitted energy and O₂'s fitted energy.", "Our list of phases has no other structure of this formula, so none was compared.", "The gap in r²SCAN+U may be too narrow, but a U on Mo or W can also open a gap in a crystal that is really a metal.", "r²SCAN+U can choose the wrong magnetic order, or give one to a crystal that really has none."], "structure": {"cell": {"a": 5.299, "c": 8.931}, "sites": [["Hf", "2c", "1/3", "2/3", 0.25], ["Ta", "2d", "2/3", "1/3", 0.25], ["Mo", "2b", 0, 0, 0], ["O", "12i", 0.0133, 0.3513, 0.6314]], "relaxed_in": "r²SCAN+U (U = 2.7 eV on Mo)", "before_relaxation": {"source": "a calculated one from the Alexandria database", "space_group": "P-31c", "cell": {"a": 5.336, "c": 9.122}, "sites": [["Hf", "2c", "1/3", "2/3", 0.25], ["Ta", "2d", "2/3", "1/3", 0.25], ["Mo", "2b", 0, 0, 0], ["O", "12i", 0.0118, 0.3519, 0.6328]]}}, "values": {"formation_energy_eV_per_atom": -3.015, "energy_above_hull_meV_per_atom": 101, "band_gap_eV": 2.95, "gap_is_direct": false, "least_direct_gap_eV": 3.03, "density_g_per_cm3": 8.43, "volume_Å3_per_atom": 12.07, "magnetic_order": "antiferromagnetic", "kind_of_order_is_decided_in_this_method": true, "net_moment_μB_per_formula_unit": 0.0, "formation_energy_with_spin_orbit_eV_per_atom": -3.012, "band_gap_with_spin_orbit_eV": 2.9, "dimensions_of_bonding": 3, "is_polar": false, "nearest_neighbours_Å": {"Ta–O": 1.99, "Hf–O": 2.08, "Mo–O": 2.17}, "neighbours": {"Hf": "6 O at 2.08 Å [HfO₆ octahedron, angles 80 to 96°]", "Ta": "6 O at 1.99 Å [TaO₆ octahedron, angles 85 to 94°]", "Mo": "6 O at 2.17 Å [MoO₆ octahedron, angles 86 to 94°]", "O": "1 Ta at 1.99 Å, 1 Hf at 2.08 Å and 1 Mo at 2.17 Å"}, "shortest_distances_of_other_pairs_Å": {"Hf–Ta": 3.06, "Hf–Mo": 3.79, "Ta–Mo": 3.79}, "lowest_mixture_of_other_formulas": [{"formula": "TaMoO4", "space_group": "P-42_1m", "share_of_atoms": 0.667, "formation_energy_eV_per_atom": -2.725, "structure_is_from": "our own calculations"}, {"formula": "HfO2", "space_group": "P2_1/c", "share_of_atoms": 0.333, "formation_energy_eV_per_atom": -3.9, "structure_is_from": "the Materials Project"}], "energy_above_that_mixture_meV_per_atom": 101}, "notes_on_the_results": {"notes": ["Occupations of the d shells' natural orbitals, out of 1 for each spin, with U = 2.7 eV on Mo: Mo, majority 0.98 × 3, 0.27 × 2 and minority 0.23 × 2, 0.08 × 3.", "The band gap is indirect, from a point near k = (0.63, −0.29, 0.2) to a point near k = (0.27, −0.14, 0.3). The least direct gap lies at a point near k = (0.35, −0.15, 0.36). Here k is in the reciprocal axes of the conventional cell."]}, "run_times": {"relaxation_and_ground_state": ["The learned potential PET-MAD, first guess at the structure, which DFT may not use (18 atoms): 12 s on 4 vCPUs (AMD EPYC).", "r²SCAN+U single point, 5 runs (18 atoms, spin-polarised): from 12 s (48 k-points) to 16 s (96 k-points, light settings) on 4 vCPUs (AMD EPYC), summing to 68 s.", "r²SCAN+U single point, 7 runs (spin-polarised): from 10 s (18 atoms, 245 k-points) to 43 s (72 atoms, 24 k-points, light settings) on 16 vCPUs (AMD EPYC), summing to 2.3 min.", "r²SCAN+U relaxation (18 atoms, 48 k-points, spin-polarised, 6 steps): 13 s on 16 vCPUs (AMD EPYC).", "r²SCAN+U single point (18 atoms, 48 k-points, light settings): 9 s on 4 vCPUs (AMD EPYC).", "r²SCAN+U single point (18 atoms, 48 k-points, light settings): 17 s on 16 vCPUs (AMD EPYC).", "r²SCAN+U single point with band energies, 3 runs (18 atoms, 245 k-points, spin-polarised): from 20 s (bands at 74 k-points) to 30 s (bands at 42 k-points) on 16 vCPUs (AMD EPYC), summing to 72 s.", "r²SCAN+U single point with band energies (18 atoms, 48 k-points, bands at 14 k-points, spin-polarised): 18 s on 4 vCPUs (AMD EPYC).", "r²SCAN+U+SOC single point with band energies (18 atoms, 48 k-points, bands at 14 k-points): 17 s on 16 vCPUs (AMD EPYC).", "Together these used 75 vCPU-minutes."]}}